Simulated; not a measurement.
{"formula": "BaMgSiSe4", "space_group": "P2_1/m", "property": "band gap", "method": {"name": "HSE06, without phonons or spin–orbit coupling, but for the values that name the coupling", "program": "dft", "known_error": "In our tests on 150 semiconductors to which it gave 1 to 4 eV, HSE06 missed the measured gap by 0.3 eV on average, and was up to about 1 eV too narrow in ionic ones."}, "notes": ["Coordinates of k are in the reciprocal axes of the conventional cell."], "caution": "The crystal's structure or ground state is in some doubt; see the notes after the results.", "values": {"band_gap_eV": 2.48, "gap_type": "indirect", "valence_top_at": "Γ", "conduction_bottom_at": "zone-boundary point k = (0.5, 0, 0)", "least_direct_gap_eV": 2.67, "least_direct_gap_at": "zone-boundary point k = (0.5, 0, 0)", "band_gap_with_spin_orbit_eV": 2.46}, "structure": {"cell": {"a": 6.295, "b": 7.102, "c": 8.673, "beta": 105.83}, "sites": [["Ba", "2e", 0.2366, 0.25, 0.0633], ["Mg", "2e", 0.1715, 0.25, 0.5174], ["Si", "2e", 0.7807, 0.25, 0.6833], ["Se", "2e", 0.538, 0.25, 0.441], ["Se", "2e", 0.6572, 0.25, 0.903], ["Se", "4f", 0.0309, 0.0071, 0.7139]], "relaxed_in": "r²SCAN+rVV10", "starting_structure": "a calculated one from the Alexandria database"}, "ground_state": {"method": "r²SCAN+rVV10", "program": "dft", "energy_above_hull_meV_per_atom": 78, "band_gap_eV": 2.01, "magnetic_order": "none"}, "notes_on_the_results": {"notes": ["The gap with spin–orbit coupling is HSE06's, less the 0.02 eV that the coupling takes from the gap in r²SCAN on this structure.", "The remaining notes are on the crystal's structure and ground state.", "Another structure of this formula, one from our own calculations in space group Ama2, lies 67 meV per atom below the crystal."]}, "run_times": {"this_property": ["HSE06 single point with band energies (14 atoms, 24 k-points, bands at 5 k-points): 31 s on 16 vCPUs (AMD EPYC).", "r²SCAN single point (14 atoms, 24 k-points): 10 s on 4 vCPUs (AMD EPYC).", "r²SCAN single point (14 atoms, 120 k-points): 6 s on 16 vCPUs (AMD EPYC).", "r²SCAN single point with band energies, 2 runs (14 atoms, 24 k-points): 10 s (bands at 41 k-points) and 15 s (bands at 85 k-points) on 16 vCPUs (AMD EPYC).", "r²SCAN single point with band energies (14 atoms, 24 k-points, bands at 10 k-points): 11 s on 4 vCPUs (AMD EPYC).", "r²SCAN+SOC single point with band energies (14 atoms, 24 k-points, with a search for the band edges over many further k-points): 21 s on 16 vCPUs (AMD EPYC).", "Together these used 24 vCPU-minutes.", "Of these, the runs added for a study of the band edges with spin–orbit coupling (methods run: r²SCAN, r²SCAN+SOC) used 15 vCPU-minutes.", "A calculation may also rest on runs that weren't added for it."]}}